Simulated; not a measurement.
{"formula": "Y2SiO5", "space_group": "C2/c", "property": "the electronic and static permittivities, Born charges and optical vibrations at Γ", "method": {"name": "the dielectric response, starting from the crystal as relaxed in PBE", "program": "our DFT code", "run_in": "PBE", "as_run": ["Our DFT code calculated the response to a field and the vibrations at Γ by perturbation theory in PBE, for the relaxed crystal."], "by_quantity": ["birefringence: PBE, of the electrons alone, at long wavelengths; in size", "refractive index: PBE, of the electrons alone, at long wavelengths"], "in_general": "Perturbation theory gives the electronic permittivity and, except in most magnets, the Born charges. Where it can't take the ground state's functional, another stands in. Harmonic vibrations give the ions' part. Against measurements, r²SCAN's electronic permittivity was typically 5% off (HSE06's 2%), at worst 31% high or 66% low, and the top frequency 3%. Across 120 crystals, r²SCAN's static permittivity was typically 4% off below 20, and 21% above. Our DFT code gives the electrons' response and force constants. A repeat uses VASP. Our own scripts take slopes where runs give only forces or Berry phases, impose symmetry and sum rules, find the modes, and apply Gonze and Lee's formulas."}, "notes": ["Our DFT code calculated the response to a field and the vibrations at Γ by perturbation theory in PBE, for the relaxed crystal."], "values": {"electronic_permittivity": 3.48, "static_permittivity": 12.0, "refractive_index": 1.867, "birefringence": 0.027, "lowest_optical_vibration_at_Γ_in_cm⁻¹": 70, "highest_vibration_at_Γ_without_the_longitudinal_shift_in_cm⁻¹": 947, "highest_vibration_at_Γ_with_the_longitudinal_shift_in_cm⁻¹": 998}, "structure": {"cell": {"a": 14.51, "b": 6.814, "c": 10.52, "beta": 122.09}, "sites": [["Y", "8f", 0.037, 0.2441, 0.4682], ["Y", "8f", 0.1426, 0.1175, 0.8379], ["Si", "8f", 0.1819, 0.4098, 0.3056], ["O", "8f", 0.0164, 0.0937, 0.8954], ["O", "8f", 0.0905, 0.4897, 0.1369], ["O", "8f", 0.1209, 0.2162, 0.3252], ["O", "8f", 0.2026, 0.1481, 0.6765], ["O", "8f", 0.2013, 0.426, 0.9316]], "relaxed_in": "PBE", "starting_structure": "a measured one from the Crystallography Open Database"}, "notes_on_the_results": {"notes": ["Electronic permittivity ε∞, with the ions held: 3.45 along b, and from 3.45 to 3.55 in the plane of a and c, with a mean of 3.48. Well below the gap and above the vibrations, the mean gives a refractive index of 1.867, and the birefringence is 0.027.", "Born charges in e, as means over directions, with their range over an element's sites: Y +3.71 to +3.76, Si +3.24, O −2.37 to −2.05.", "Static permittivity, with the ions free and the cell held: 11.9 along b, and from 10.4 to 13.6 in the plane of a and c, with a mean of 12.0. Of the 8.49 that the ions add to the mean, 1.47 comes from the vibration at 191 cm⁻¹ (kinetic energy 69% O and 25% Y) and 0.75 from that at 283 cm⁻¹ (74% O and 22% Y). The lowest vibration that adds 0.1 or more is at 106 cm⁻¹ (81% Y and 18% O), and adds 0.23. The polar vibrations' mean frequency, weighted by what each adds and taken over inverse squares, is 219 cm⁻¹. That leaves out those under 106 cm⁻¹, which together add only 0.09.", "Optical vibrations at Γ, without the longitudinal shift, run from 70 to 947 cm⁻¹, and number 93. The lowest one's kinetic energy is 63% Y and 33% O, and the highest one's 59% O and 41% Si. With the field that a long polar wave brings, the highest frequency in any direction is 998 cm⁻¹."]}, "run_times": {"this_calculation": ["Our DFT code, PBE DFPT Γ-point phonons, permittivity and Born charges with their ground state (32 atoms, 30 k-points): 16 min on 16 vCPUs (Intel Xeon)."]}}